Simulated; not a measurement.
{"formula": "MnGeO2", "space_group": "P2_1", "property": "refractive index and optical absorption", "method": {"name": "r²SCAN+U+rVV10 by independent particles, moved to HSE06's gap, without excitons, local fields, phonons or spin–orbit coupling", "program": "dft", "known_error": "We have no test on magnets, and in our tests on 54 other crystals with direct gaps over 1.2 eV, it missed the refractive index measured below the gap by 3% on average."}, "notes": ["In a magnet one shift for all transitions is crude, and those within an ion's own shell, which colour many such crystals, are missing. Local fields would lower the index and the absorption most for light polarised perpendicular to its layers. In our tests on four layered semiconductors, that index less the one within the layers was 0.2 to 0.6 too high, so a large birefringence may be half the real one, and a small one many times too small or of the wrong sign.", "The onsets share the error of HSE06's gap. In our tests on eight chalcogenides of divalent manganese, HSE06 missed the measured gap by 0.3 eV on average, and was about 1 eV too narrow in the one oxide.", "The remaining notes are on the crystal's structure and ground state.", "In our tests on oxides, the gap in r²SCAN with a U missed measured ones by 0.5 eV on average, and was about as often too wide as too narrow.", "r²SCAN+U+rVV10 can choose the wrong magnetic order, or give one to a crystal that really has none."], "values": {"refractive_index_at_long_wavelengths": 2.35, "electronic_permittivity": 5.52, "refractive_index_at_589_nm": 2.58, "refractive_index_at_589_nm_by_polarisation": {"along c": 2.31, "along b": 2.4, "along a": 2.99}, "birefringence_at_long_wavelengths": 0.399, "birefringence_at_589_nm": 0.674, "abbe_number": null, "onset_of_direct_absorption_at_1_per_μm_eV": 2.68, "onset_above_band_gap_eV": 0.37, "onset_of_direct_absorption_at_10_per_μm_eV": 2.76, "direct_absorption_at_589_nm_per_μm": 0, "efficiency_of_an_ideal_solar_cell_0.5_μm_thick_by_direct_absorption_percent": 7.6}, "structure": {"cell": {"a": 3, "b": 4.663, "c": 7.418, "beta": 90.07}, "sites": [["Mn", "2a", 0.2473, 0, 0.3457], ["Ge", "2a", 0.2493, 0.0314, 0.7955], ["O", "2a", 0.2495, 0.787, 0.5918], ["O", "2a", 0.2506, 0.3343, 0.1129]], "relaxed_in": "r²SCAN+U+rVV10 (U = 1.7 eV on Mn)", "starting_structure": "a calculated one from the Alexandria database"}, "ground_state": {"method": "r²SCAN+U+rVV10", "program": "dft", "energy_above_hull_meV_per_atom": 197, "magnetic_order": "antiferromagnetic"}, "notes_on_the_results": {"notes": ["Every transition is moved up by 0.67 eV, which makes the least direct gap 2.68 eV, as in HSE06. The band gap in HSE06 is 2.32 eV, and without phonons nothing is absorbed between the two.", "The transition across r²SCAN+U+rVV10's least direct gap is weak: its Kane energy 2|p|²/m is 0.71 eV, as a mean over polarisations. That is summed over the 2 transitions within about 0.03 eV of the lowest. No transition at that point up to 3.0 eV higher has a mean Kane energy of 1 eV. But absorption is strong just above that gap, so the transition across the least direct gap doesn't describe the edge.", "Some polarisation reaches 1 per μm at 2.68 eV, and at 2.78 eV all of them do, a spread of 0.09 eV. The first polarisation lies at 19° from a and the last along b, 90° apart.", "Up to 10 eV, the mean ε₂, smoothed by 0.1 eV, has peaks of 5.7 at 3.0 eV, 4.4 at 5.5 eV and 5.8 at 7.2 eV.", "The mean index rises by 0.3600 from 656 to 486 nm, for an Abbe number of 4.4, which doesn't count, since the crystal absorbs at or near those wavelengths.", "Sunlight (AM1.5G) offers 8.7 mA/cm² above the band gap of 2.32 eV, of which a film 500 nm thick on a mirror, with no reflection at its front, absorbs 4.1 by direct transitions. With only the radiative loss of a perfect absorber with that gap, a film's efficiency would be 7.6%. With so indirect a gap a real film also absorbs with a phonon's help, as silicon does, and could be far more efficient.", "The remaining notes are on the crystal's structure and ground state.", "The crystal's structure is within 0.1 Å of space group Pmn2_1.", "The crystal's relaxation began in space group Cmc2_1 with 8 atoms in the primitive cell, and didn't keep that symmetry."]}, "run_times": {"this_property": ["HSE06 single point with band energies (16 atoms, 36 k-points, bands at 5 k-points, spin-polarised): 57 s on 16 vCPUs (AMD EPYC).", "r²SCAN+U+rVV10 single point with independent-particle optics (16 atoms, 200 k-points, 100-point k-mesh for the optics, 148 bands, k·p interpolation between the k-points, spin-polarised): 93 s on 16 vCPUs (AMD EPYC).", "r²SCAN+U+rVV10 single point with independent-particle optics (16 atoms, 200 k-points, 1 k-point for the optics, 43 empty bands, spin-polarised): 70 s on 16 vCPUs (AMD EPYC).", "Together these used 59 vCPU-minutes."]}}